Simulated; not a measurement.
{"formula": "SrAl4", "space_group": "I4/mmm", "property": "Seebeck coefficient against doping and temperature", "of": {"carriers": "electrons"}, "method": {"name": "Boltzmann equation at a constant relaxation time, on r²SCAN's bands with spin–orbit coupling", "program": "The DFT code and BoltzTraP2 26.3.1", "known_error": "In our tests on six undoped semimetals at 300 K, it had the wrong sign in four, and missed the measured coefficients by 9 to 177 μV/K. In later tests with the DFT code on ScAs and WSi₂, whose bands overlap by over 1 eV, it had the right signs, and missed their small coefficients by up to 7 μV/K. Our only test on a doped crystal whose bands overlap by over 0.1 eV in r²SCAN was Cu₃SbSe₄, which is really a semiconductor, and there it missed measured coefficients by up to 340 μV/K."}, "notes": ["BoltzTraP2 interpolated the bands from 780 k-points that symmetry leaves distinct, and misses further points near the edges by about 22 meV.", "Each mass is that of one parabolic band with as many electrons and the same conductivity or Seebeck coefficient. Those are of the electrons alone, and count the undoped crystal's own among them.", "The values without an axis are for grains of all orientations side by side.", "While one sign of carrier conducts, the coefficient depends on how the relaxation time changes with energy, and not on its length. The second set of values has scattering in proportion to the density of states, which in doped crystals missed measurements by more, nearly always falling short, and sometimes had the wrong sign. Among undoped semimetals it had the measured sign in CoSi, NbP, NbAs, TaAs and ScAs, but on r²SCAN's bands not in Fe₂VAl.", "Doping only moves the Fermi level in the static crystal's bands, which is crude at 10²¹ per cm³. Phonon drag and polarons are left out, and whether the crystal can be so doped or so heated isn't calculated."], "caution": "Some of these results are doubtful; see the notes after them.", "values": {"seebeck_coefficient_microvolt_per_K": null}, "structure": {"cell": {"a": 4.455, "c": 11.208}, "sites": [["Sr", "2a", 0, 0, 0], ["Al", "4d", 0, 0.5, 0.25], ["Al", "4e", 0, 0, 0.3833]], "relaxed_in": "r²SCAN", "starting_structure": "a calculated one from the Materials Project"}, "ground_state": {"method": "r²SCAN", "program": "dft", "energy_above_hull_meV_per_atom": 0, "magnetic_order": "none"}, "notes_on_the_results": {"notes": ["The interpolation misses further points near the edges by about 22 meV, which is more than our check allows. So the figures are only a guide, and aren't counted as this crystal's values.", "The undoped crystal's own electrons and holes change the coefficient by 10 μV/K or more up to 10²¹ per cm³ at 300 K, up to 10²¹ at 600 K and up to 10²¹ at 900 K, and the second set's often at heavier doping and lower temperature too. Those values hang on the overlap, and on giving electrons and holes the same relaxation time. r²SCAN can close a real gap.", "The bands have an overlap of 0.65 eV, against an overlap of 0.62 eV without spin–orbit coupling. A narrow gap or an overlap can change much with the method, and these results with it.", "Within 0.3 eV of their bottom, the conduction bands have minima at a point near k = (0.09, 0.09, 0.04) (6 valleys), at a point near k = (0.22, 0, 0.09) (8 valleys, 0.10 eV higher), at the zone-boundary point k = (0.5, 0.5, 0.5) (2 valleys, 0.22 eV higher) and at a point near k = (0.39, 0, 0.57) (8 valleys, 0.27 eV higher). Here k is in the reciprocal axes of the conventional cell. Valleys with a barrier of under 15 meV between them count as one.", "If the real crystal has a gap, even HSE06 may leave it too narrow or closed, since the structure was relaxed without one, which can move the bonds that set it.", "The undoped values hang on the overlap, and the coefficient above all on the assumption that electrons and holes have the same relaxation time. At 300, 600 and 900 K the two sets disagree even in its sign, so the bands alone don't settle it.", "The highest power factor is sought among the dopings of 10¹⁷ to 10²¹ per cm³ that give the coefficient the carriers' own sign, and leave the Fermi level within 0.5 eV of the overlap. At 300, 600 and 900 K it is still rising at one of those limits. At 300, 600 and 900 K its coefficient is under 100 μV/K in size, so the carriers' own conduction of heat would leave a poor thermoelectric."]}, "run_times": {"this_property": ["r²SCAN+SOC single point with band energies, 4 runs (5 atoms, 512 k-points): from 8 s (bands at 48 k-points) to 13 s (bands at 265 k-points) on 16 vCPUs (AMD EPYC), summing to 44 s.", "BoltzTraP2, band interpolation and Boltzmann transport (5 atoms, 7 bands, 780 irreducible k-points): 32 s on 4 vCPUs (AMD EPYC).", "BoltzTraP2, band interpolation and search for valleys (5 atoms, 7 bands, 780 irreducible k-points): 28 s on 4 vCPUs (AMD EPYC).", "Together these used 16 vCPU-minutes."]}}